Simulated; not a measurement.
{"formula": "Na4AgPu3S8", "space_group": "R-3m", "property": "band gap", "method": {"name": "HSE06, without phonons or spin–orbit coupling", "program": "dft", "known_error": "We have no test on such magnets, and in our tests on four magnetic dioxides of actinides HSE06 missed the measured gap by 0.3 eV on average."}, "notes": ["Whether the gap is direct is left open, since the calculated cell is nearly 4 copies of a smaller one, whose bands it folds together.", "HSE06 with spin–orbit coupling isn't set up here for magnets.", "Spin–orbit coupling, which is left out, splits a partly filled f shell, and may change this gap markedly.", "The remaining notes are on the crystal's structure and ground state.", "A partly filled 5f shell has several states in r²SCAN, and a calculation can end in one that is up to 0.1 eV per atom above the lowest, with another gap and another ranking of the magnetic orders.", "r²SCAN puts the filled 5f levels of plutonium too high and the empty ones too low, which can close a gap, and then makes its magnetic order unreliable.", "r²SCAN can give a metal moments that are too large, or that the real one lacks, and can choose the wrong order."], "caution": "The crystal's structure or ground state is in some doubt; see the notes after the results.", "values": {"band_gap_eV": 0.37, "gap_type": null, "least_direct_gap_eV": null, "band_gap_with_spin_orbit_eV": null}, "structure": {"cell": {"a": 7.993, "c": 19.771}, "sites": [["Na", "3a", 0, 0, 0], ["Na", "9e", 0.5, 0, 0], ["Ag", "3b", 0, 0, 0.5], ["Pu", "9d", 0.5, 0, 0.5], ["S", "6c", 0, 0, 0.2446], ["S", "18h", 0.1614, 0.8386, 0.0909]], "relaxed_in": "r²SCAN", "starting_structure": "a calculated one from the Alexandria database"}, "ground_state": {"method": "r²SCAN", "program": "dft", "energy_above_hull_meV_per_atom": 21, "band_gap_eV": 0.0, "band_gap_with_spin_orbit_eV": 0.0, "magnetic_order": "ferromagnetic", "kind_of_order_is_decided_in_this_method": false}, "notes_on_the_results": {"notes": ["The remaining notes are on the crystal's structure and ground state.", "The ground state's moments on plutonium are the spins alone, without the orbital moments that spin–orbit coupling brings. The real moments on plutonium, and their order, may be quite different, or they may vanish.", "The magnetic order is undecided, since an order that lay near or below parallel spins in rougher runs has no final run on this structure.", "A distortion to a lower symmetry strains the crystal by up to 0.4% and shifts atoms by up to 0.05 Å, which is averaged out in the structure that is given."]}, "run_times": {"this_property": ["HSE06 single point with band energies, 2 runs (16 atoms, 48 k-points, spin-polarised): 1.7 h (bands at 5 k-points) and 1.7 h (bands at 7 k-points) on 16 vCPUs (Intel Xeon).", "HSE06 single point with band energies (16 atoms, 48 k-points, bands at 7 k-points, spin-polarised): 58 min on 32 vCPUs (Intel Xeon).", "PBEsol+U single point, 2 runs (16 atoms, 2×2×2 k-mesh, spin-polarised): 19 to 42 s each on 4 vCPUs (Intel Xeon).", "PBEsol+U search for the lowest filling of the orbitals (16 atoms, 2×2×2 k-mesh, spin-polarised, light settings): 32 s on 4 vCPUs (Intel Xeon).", "Together these used 85 vCPU-hours."]}}